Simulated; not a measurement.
{"film": "amorphous Ga–Zn oxide (Ga:Zn = 1:2)", "defect": "one H in an oxygen vacancy", "method": "Plane-wave PAW DFT in VASP 6.6.1, with the potentials In_d, Ga_d_GW, Zn, O and H, at 450 eV, in a periodic amorphous cell of about 72 metal atoms, made self-consistent at the one k-point (¼, ¼, ¼). Each run begins with a rough one in PBEsol, which in a charged cell gives a BRMIX warning, as it starts from neutral atoms. Every run is a single point at a structure that r²SCAN relaxed in our DFT code, in a cell that a learned potential had quenched. A defect's structure is a minimum from a search about one site. It needn't be the lowest there, nor its charge the stable one. The cell has one defect for about 100 O, and a uniform background cancels any charge. Its O are matched to the perfect film's by the least movement, which also names any vacant site, and a distance from the defect is from the nearest of that site and its H. r²SCAN and LAK are meta-GGAs, and HSE06 is a screened hybrid. A shift is a core electron's binding energy, as XPS sees it, less its element's mean in the perfect cell. An initial-state shift has no hole, and is that of the depth of r²SCAN's 1s level, for the metals too. A shift with the hole comes from the cost in total energy of taking an electron from one atom's O 1s, In 3d, Ga 2p or Zn 2p shell and out of the cell, while the valence electrons relax, without spin, and the atoms and the other core electrons are held. That cost less the 1s level's depth is set against its mean over eight O, or two atoms of that metal, drawn at random from the perfect cell, and the difference is added to the initial-state shift. A defect's cell is aligned with the perfect one on the levels of the half of the atoms that lie furthest from the defect. The atoms described are any hydroxyl's O, the nearest metal to any H on metal and, where electrons are trapped, the nearby metal or pair of metals whose spheres gain most s electrons in r²SCAN. Beside an H, those must also match the metals that hold the electrons in our DFT code. If that leaves no O or no metal, the most changed one is added, which is that within 4 Å whose 1s level the defect moves most, up or down. In, Ga and Zn count as bonded to O within 2.65, 2.35 and 2.5 Å, and to H within 2.45, 2.2 and 2.25, and H to O within 1.3.", "film's_making": "The film is modelled by 7 cubic, periodic and stoichiometric cells of 156 atoms, with no surface and no hydrogen of their own. A learned potential cooled each from a melt, at 30 K/ps from 1,900 to 700 K, at no pressure. Most compositions were cooled more slowly, but those like this one then tend to crystallise. 1 more of this film's cells was dropped for beginning to crystallise. r²SCAN relaxed the cells to zero pressure, though a cube keeps a shear stress of about 1 GPa, and aged them: it put a vacancy (neutral, and +2) or a proton at each O, or a hydride beside each metal atom, relaxed, undid that and relaxed again, and kept any form that was over 0.04 eV lower with no O–O or metal–metal bond. A wider search can still find lower ones. A sputtered or ALD film isn't made so, and its structure may differ.", "known_errors": "An initial-state shift can have the wrong sign beside a defect: in our first 450 or so defects, r²SCAN's hole added 0.4 to 1.0 eV at a hydroxyl, and took 0.3 to 1.0 eV from a metal with trapped electrons, 0.2 ± 0.1 from a hydride's metal and 0.1 ± 0.2 from an O beside a vacancy. Beside a charged defect that was alone, with no free carriers, the shifts would be roughly 0.2 eV higher for each positive charge and lower for each negative one, which can be 100% of them, and that isn't added. The few drawn atoms leave the zero of the shifts with a hole unsure by about 0.04 eV, or 8% of a shift of 0.5 eV. In five defects' cells, a cutoff of 600 eV or four k-points moved r²SCAN's shifts by at most 0.01 eV, or 2% of their mean size. Between gases, such shifts were within about 5% of those of PySCF with all electrons, though each metal had only two or three gases. No larger cell was tried, and no second code has repeated a film.", "lab_check": "Against hydroxyls' measured O 1s shifts in eight crystalline hydroxides and oxyhydroxides, r²SCAN's were 14% (0.16 eV) off on average, mostly too small, which passes our bar of 25%. LAK's and HSE06's were 12% off. In amorphous InGaZnO₄, ZnGa₂O₄ and ZnAl₂O₄, seven separations of O 1s from a metal's line, less the same in that metal's own oxide, were 92% (0.23 eV) off in r²SCAN, which misses that bar, though the sources themselves scatter by 0.1 to 0.3 eV. The shifts of metal–metal bonds in GaSe and InSe had the right sign and were 33% too small, but are too few for a test. No shift at a vacancy or a hydride was checked.", "series": "XPS shifts: single H atoms in oxygen vacancies in amorphous Ga–Zn oxide (Ga:Zn = 1:2)", "cell": {"name": "cell 6, site 147", "atoms_with_no_defect": "Ga24 Zn48 O84", "side_Å": 12.54, "film's_density_g/cm³": 5.14}, "charge": "+1", "hydrogen_is": "H on metal", "metals_about_the_vacant_site_in_the_perfect_film": "GaZn2", "atoms_within_4_Å_of_the_defect_or_described_below,_by_their_numbers_in_this_cell,_xyz_in_Å": "the vacant site: 0.05 0.23 -0.20; H 155: 0.00 0.00 0.00; Ga 21: 0.65 -1.26 -0.87; Zn 32: -0.27 0.68 1.60; O 92: 2.19 -1.47 0.12; O 135: -2.00 1.51 1.17; O 142: -0.61 -2.56 -1.25; O 125: 1.07 -1.00 -2.67; O 152: -2.77 -0.83 -0.69; O 94: 2.68 1.76 0.03; O 110: -0.28 -0.44 3.17; Ga 16: -2.26 -2.32 0.25; Zn 35: -3.13 1.00 -0.37; Zn 57: -0.47 2.84 -2.14; O 114: 0.29 2.47 2.22; Ga 4: 3.27 0.08 0.62; Zn 55: 1.56 3.10 0.85; O 84: -2.30 2.15 -1.77; O 128: -0.08 3.66 -0.13; O 108: -0.95 -3.21 1.27; Zn 48: 1.26 0.79 -3.55; Ga 7: -1.33 3.28 1.23; O 102: 1.48 2.64 -2.61; Zn 26: -0.58 -1.94 -3.18; O 96: 2.89 0.15 2.39; O 136: -2.79 -1.57 2.02; Zn 61: -1.13 -2.27 2.95; Ga 5: 3.04 2.28 -1.70; Zn 44: 1.72 -0.95 3.39; Zn 34: -3.26 0.30 2.18", "atoms": [{"line": "O 1s of atom 135", "is": "the most changed O within 4 Å", "neighbours_(and_how_many_O_each_metal_has)": "Ga at 1.89 Å (5 O), Zn at 1.96 Å (3 O), Zn at 1.97 Å (4 O), Zn at 2.02 Å (4 O)", "from_the_defect_Å": 2.76, "in_the_perfect_film": "Ga at 1.86 Å (5 O), Zn at 1.95 Å (4 O), Zn at 1.97 Å (4 O), Zn at 2.05 Å (4 O)", "moved_from_there_Å": 0.09, "initial-state_shift_in_r²SCAN_eV": 0.06, "of_which_the_change_from_the_perfect_film_eV": 0.38, "shift_with_the_hole_eV": {"r²SCAN": 0.06, "LAK": 0.04, "HSE06": 0.05}}, {"line": "Ga 2p of atom 21", "is": "the nearest metal to an H on metal", "neighbours": "O at 1.84, 1.86 and 1.87 Å; H at 1.66 Å; nearest metal Zn at 2.71 Å", "from_the_defect_Å": 1.66, "in_the_perfect_film": "O at 1.81, 1.84, 1.87 and 1.88 Å; nearest metal Zn at 2.68 Å", "moved_from_there_Å": 0.08, "initial-state_shift_in_r²SCAN_eV": 0.87, "of_which_the_change_from_the_perfect_film_eV": 0.73, "shift_with_the_hole_eV": {"r²SCAN": 0.65, "LAK": 0.68, "HSE06": 0.7}}], "other_atoms_within_4_Å": {"columns": "the atom (and its neighbours), its distance from the defect in Å, its initial-state shift in r²SCAN, and the change in that from the perfect film, in eV", "rows": ["Zn 32 (3 O and 1 H, was 4 O) 1.76 0.98 0.81", "O 92 (Ga3) 2.64 0.75 0.08", "O 142 (Ga2Zn2) 2.92 0.17 0.12", "O 125 (GaZn3) 2.95 0.55 0.15", "O 152 (GaZn2) 2.97 -0.61 -0.05", "O 94 (Ga2Zn) 3.05 0.34 0.04", "O 110 (GaZn3) 3.21 0.60 0.12", "Ga 16 (5 O) 3.25 0.15 0.09", "Zn 35 (4 O) 3.28 0.23 0.52", "Zn 57 (5 O) 3.29 -0.06 -0.04", "O 114 (GaZn3) 3.30 0.09 0.09", "Ga 4 (4 O) 3.32 0.44 -0.03", "Zn 55 (4 O) 3.40 -0.02 0.01", "O 84 (GaZn3) 3.42 0.19 -0.17", "O 128 (GaZn3) 3.43 -0.04 0.03", "O 108 (Ga2Zn) 3.58 -0.10 0.00", "Zn 48 (5 O) 3.61 -0.13 0.00", "Ga 7 (5 O) 3.63 0.06 0.09", "O 102 (GaZn3) 3.69 -0.07 -0.06", "Zn 26 (4 O) 3.75 0.11 0.03", "O 96 (GaZn2) 3.76 -0.04 -0.13", "O 136 (GaZn3) 3.79 0.03 0.18", "Zn 61 (4 O) 3.89 0.17 0.03", "Ga 5 (4 O) 3.92 -0.26 -0.03", "Zn 44 (4 O) 3.92 -0.27 -0.05", "Zn 34 (4 O) 3.93 0.28 0.61"]}, "initial-state_shifts_in_r²SCAN_of_the_cell's_83_O": {"mean_change_from_the_perfect_film_of_the_14_within_4_Å_eV": 0.05, "greatest_eV": {"here": 0.84, "at_the_same_sites_in_the_perfect_film": 0.89}, "number_over_+0.8_eV": {"here": 2, "at_the_same_sites_in_the_perfect_film": 1}}, "rough_addition_to_the_shifts_beside_the_defect_if_it_were_alone,_with_no_background_or_free_carriers,_as_a_point_charge_in_the_film's_calculated_static_permittivity_eV": 0.25, "mean_seconds_for_one_hole_on_16_vCPUs,_with_the_last_two_starting_from_r²SCAN's_orbitals": {"the start in PBEsol": 256, "r²SCAN": 302, "LAK": 282, "HSE06": 2249}, "run_times": ["r²SCAN ground state, with core levels and field gradients, in VASP, 2 runs (156 atoms): 522 to 607 s each on 16 vCPUs (AMD EPYC).", "single points with a core hole in r²SCAN, then LAK, then HSE06, in VASP, 2 runs (156 atoms): 2,732 to 3,451 s each on 16 vCPUs (AMD EPYC, Intel Xeon).", "LAK ground state, with core levels and field gradients, in VASP (156 atoms): 636 s on 16 vCPUs (AMD EPYC).", "HSE06 ground state, with core levels and field gradients, in VASP (156 atoms): 2,660 s on 16 vCPUs (Intel Xeon)."]}